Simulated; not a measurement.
{"formula": "Ca4Bi2O", "space_group": "I4/mmm", "property": "point defect", "of": {"defect": "interstitial O"}, "method": {"name": "r²SCAN+rVV10 supercell at one k-point, searched from several starting structures in PBEsol, relaxed in VASP, given its energies by single points in our DFT code, corrected for its size, and set against HSE06's band edges", "program": "VASP 6.6.1 for the supercells' structures, with our DFT code for their energies, our DFT code for the band edges and the permittivity, and pydefect 0.10.1 for the correction", "known_error": "This sort of defect wasn't checked systematically, but donors' levels deeper than 0.1 eV were 0.4 eV from measured ones on average, and anion vacancies' 0.6 eV; formation energies were 0.5 eV off for Schottky and Frenkel pairs, nearly all in halides, and a like calculation of neutral oxygen vacancies was 0.8 eV off. All those tests but the oxygen vacancies' had VASP's energies for the supercells, and not our DFT code's. The cells weren't relaxed again in our DFT code, which would usually change the energies only slightly."}, "notes": ["Charges from 0 to −2 were calculated, in a supercell of 49 atoms whose images lie 10.5 Å apart. There, at one mean-value k-point, away from Γ, VASP relaxed nine defect structures with PBEsol, and then, with r²SCAN+rVV10, the best at each charge that the defect held. A relaxation stops, often at its first step in the second functional, once it is predicted to gain under 4 meV more in the first or 8 meV in the second, and that gain is counted. One that runs out of steps may have up to 50 meV left. The size correction (after Kumagai and Oba) uses a static permittivity of 18 to 44 by axis.", "O₂ is taken as no richer than at 1000 K and 1 bar, and all else is at 0 K.", "Only its likeliest places were calculated, so a lower one may have been missed. Only the nearest neighbours are listed, so longer bonds may be left out.", "The remaining notes are on the crystal's structure and ground state.", "Without spin–orbit coupling, the gap in r²SCAN+rVV10 of a compound of Pb, Bi or Po can be far wider than the real one, as it is in PbTe and Bi₂Te₃.", "With spin–orbit coupling a gap in r²SCAN+rVV10 is usually too narrow, so it needn't be nearer the real one than the gap without."], "values": {"host_band_gap_eV": 1.43, "stable_charges": [0, -2], "further_charges_may_be_stable": true, "transition_levels": [{"charges": "0/-2", "above_valence_band_eV": 0.5, "below_conduction_band_eV": 0.93}], "formation_energy_with_fermi_level_at_valence_band_top_eV": {"0": 2.17, "-2": 3.17}, "formation_energy_with_fermi_level_in_mid_gap_eV": 1.74, "growth_for_these_energies": {"favours_the_defect": "most", "chemical_potentials_from_elements_at_0_K_eV": {"O": -4.65}, "in_equilibrium_with": ["elemental Bi", "solid CaO from the Materials Project"]}, "opposite_growth": {"chemical_potentials_from_elements_at_0_K_eV": {"O": -6.67}, "in_equilibrium_with": ["solid Ca₂Bi from the Materials Project"], "adds_to_formation_energy_eV": 2.02}}, "structure": {"cell": {"a": 4.715, "c": 16.432}, "sites": [["Ca", "4c", 0, 0.5, 0], ["Ca", "4e", 0, 0, 0.1632], ["Bi", "4e", 0, 0, 0.3594], ["O", "2a", 0, 0, 0]], "relaxed_in": "r²SCAN+rVV10", "starting_structure": "a calculated one from the Materials Project"}, "ground_state": {"method": "r²SCAN+rVV10", "program": "our DFT code", "energy_above_hull_meV_per_atom": 0, "magnetic_order": "none"}, "notes_on_the_results": {"notes": ["Aligned by the mean electrostatic potential, HSE06's valence-band top lies 0.15 eV below r²SCAN+rVV10's, and its conduction-band bottom 0.16 eV above r²SCAN+rVV10's, whose gap is 1.11 eV with the supercell's settings. These values leave out spin–orbit coupling, which narrows the ground state's gap by 0.52 eV. Unless it is said below, a deep level stays put while those edges move, so its depth changes by that edge's shift.", "The formation energies and levels are from single points in our DFT code with r²SCAN+rVV10, at the same k-point, on the structures that VASP relaxed: the perfect cell's and the defect's at charges of 0, −1 and −2. The elements' energies are our DFT code's too, as the chemical potentials are. The structures, the spins and the orbitals that decide which states count are VASP's. So are r²SCAN's own gap and band edges above.", "The level (0/−2) takes more than one electron at once (negative U), and there the charge −1 lies 0.47 eV higher by a hydrogen-like estimate.", "At a charge of −2, it has 4 Ca at 2.23 Å. At a charge of 0, it has 1 Bi at 2.17 Å and 3 Ca at 2.20 to 2.23 Å.", "From its element at 0 K, whatever else that would form, it costs 4.65 eV less.", "No run was made at a positive charge, since the search stops where PBEsol shows no level of the defect's own for more holes, so such a state isn't ruled out."]}, "run_times": {"this_property": ["Our DFT code, r²SCAN single point, 2 runs (7 atoms): 5 s (75 k-points) and 6 s (243 k-points) on 4 vCPUs (AMD EPYC).", "Our DFT code, r²SCAN single point with band energies, 4 runs (7 atoms): from 5 s (75 k-points, bands at 12 k-points) to 8 s (75 k-points, bands at 39 k-points) on 4 vCPUs (AMD EPYC), summing to 25 s.", "Our DFT code, HSE06 single point with band energies (7 atoms, 147 k-points, bands at 3 k-points): 61 s on 16 vCPUs (AMD EPYC).", "Our DFT code, r²SCAN DFPT Γ-point phonons, permittivity and Born charges with their ground state (7 atoms, 147 k-points, 1,176-point k-mesh for the density and further k-points of its own for the field's response): 82 s on 16 vCPUs (AMD EPYC).", "Our DFT code, r²SCAN DFPT Γ-point phonons with their ground state (7 atoms, 512 k-points): 41 s on 16 vCPUs (AMD EPYC).", "pydefect, finite-size charge corrections, 6 runs: 2 to 3 s each on 4 vCPUs, summing to 14 s.", "Our DFT code, r²SCAN+rVV10 single point, 4 runs (1 k-point): from 41 s (50 atoms) to 97 s (49 atoms) on 4 vCPUs (Intel Xeon), summing to 4.4 min.", "Our DFT code, r²SCAN+rVV10 single point with band energies (7 atoms, 147 k-points, bands at 4 k-points): 33 s on 4 vCPUs (Intel Xeon).", "Its runs, timed or not, include those on the perfect crystal, and any on an element, but not those behind its hull of competing phases."]}}